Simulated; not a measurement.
{"formula": "Zr3VIn2C2", "space_group": "P3m1", "property": "relaxed structure and formation energy", "method": {"name": "r²SCAN", "program": "dft", "known_error": "On magnetic metals in our tests, it missed measured formation enthalpies by 0.08 eV per atom and volumes by 2% on average. Its competing phases and elements may have used any of our builds. Put on one zero, their energies agreed within 0.13 meV per atom in nine of ten, but about one magnetic run in fifty ended in another state."}, "notes": ["A learned potential took the relaxation's first steps, and DFT finished it. No distortion of lower symmetry was looked for, except any that an order of spins or orbitals brings, so the crystal may be unstable against one.", "The hull is built from a list of measured and predicted phases of these elements, in the same method. Most of those were relaxed by a learned potential and then loosely by DFT, which in a few left the potential's cell as it was.", "In our tests the cohesive energies of 22 transition metals missed by 0.4 eV per atom on average, and a compound carries its elements' errors in proportion.", "The states at the Fermi level are averaged over about 0.1 eV.", "A label such as Zr1 counts that element's sites, in the structure's order.", "The formation energy is relative to ω-Zr (lower in r²SCAN than its usual form), bcc V, tetragonal In and graphite.", "Our list of phases has no other structure of this formula, so none was compared.", "r²SCAN can give a metal moments that are too large, or that the real one lacks, and can choose the wrong order."], "caution": "Some of these results are doubtful; see the notes after them.", "structure": {"cell": {"a": 3.303, "c": 14.6}, "sites": [["Zr", "1a", 0, 0, 0], ["Zr", "1a", 0, 0, 0.3486], ["Zr", "1b", "1/3", "2/3", 0.5206], ["V", "1b", "1/3", "2/3", 0.85], ["In", "1a", 0, 0, 0.6939], ["In", "1b", "1/3", "2/3", 0.1746], ["C", "1c", "2/3", "1/3", 0.434], ["C", "1c", "2/3", "1/3", 0.9147]], "relaxed_in": "r²SCAN", "before_relaxation": {"source": "a calculated one from the Open Quantum Materials Database", "space_group": "P3m1", "cell": {"a": 3.301, "c": 14.668}, "sites": [["Zr", "1a", 0, 0, 0], ["Zr", "1a", 0, 0, 0.3484], ["Zr", "1b", "1/3", "2/3", 0.5209], ["V", "1b", "1/3", "2/3", 0.8502], ["In", "1a", 0, 0, 0.6949], ["In", "1b", "1/3", "2/3", 0.1742], ["C", "1c", "2/3", "1/3", 0.4343], ["C", "1c", "2/3", "1/3", 0.9136]]}}, "values": {"formation_energy_eV_per_atom": -0.681, "energy_above_hull_meV_per_atom": 56, "cohesive_energy_eV_per_atom": 5.9, "band_gap_eV": 0.0, "states_at_fermi_level_per_eV_per_atom": 0.36, "unenhanced_sommerfeld_coefficient_mJ_per_K2_per_mol_of_atoms": 0.84, "density_g_per_cm3": 6.96, "volume_Å3_per_atom": 17.24, "magnetic_order": "antiferromagnetic", "kind_of_order_is_decided_in_this_method": true, "net_moment_μB_per_formula_unit": 0.0, "dimensions_of_bonding": 3, "is_polar": true, "nearest_neighbours_Å": {"V–C": 2.13, "Zr–C": 2.28, "V–In": 2.97, "Zr–In": 3.17}, "neighbours": {"Zr1": "3 C at 2.28 Å, 3 V at 2.90 Å, 3 In at 3.18 Å and 6 Zr at 3.30 Å", "Zr2 and Zr3": "3 C at 2.28 to 2.29 Å, 9 Zr at 3.15 to 3.30 Å and 3 In at 3.17 to 3.18 Å", "V": "3 C at 2.13 Å, 3 Zr at 2.90 Å, 3 In at 2.97 Å and 6 V at 3.30 Å", "In1": "3 V at 2.97 Å, 3 Zr at 3.17 Å and 6 In at 3.30 Å", "In2": "6 Zr at 3.18 Å and 6 In at 3.30 Å [anticuboctahedron]", "C1": "6 Zr (3 at 2.28 and 3 at 2.29 Å) [CZr₆ octahedron]", "C2": "3 V at 2.13 Å and 3 Zr at 2.28 Å [CV₃Zr₃ octahedron, angles 82 to 102°]"}, "lowest_mixture_of_other_formulas": [{"formula": "Zr2InC", "space_group": "P6_3/mmc", "share_of_atoms": 0.5, "formation_energy_eV_per_atom": -0.832, "structure_is_from": "the Materials Project"}, {"formula": "V2C", "space_group": "Pnma", "share_of_atoms": 0.188, "formation_energy_eV_per_atom": -0.572, "structure_is_by_analogy": true}, {"formula": "Zr3InC2", "space_group": "P6_3/mmc", "share_of_atoms": 0.188, "formation_energy_eV_per_atom": -0.916, "structure_is_from": "Alexandria"}, {"formula": "ZrIn3", "space_group": "I4/mmm", "share_of_atoms": 0.125, "formation_energy_eV_per_atom": -0.335, "structure_is_from": "the Materials Project"}], "energy_above_that_mixture_meV_per_atom": 56}, "notes_on_the_results": {"notes": ["Through its 3 C, Zr1 shares edges with 3 V, and corners with 6 Zr (Zr–C–Zr 93°) and 3 V. Through their 3 C, Zr2 and Zr3 each share edges with 3 Zr, and corners with 9 Zr (Zr–C–Zr 92 to 180°). Through its 3 C, V shares edges with 3 Zr, and corners with 3 Zr and 6 V (V–C–V 102°). That count leaves out In.", "The V₂C in the mixture lies 9 meV per atom below a measured form, which is in space group Pbcn (COD 1533881).", "In its magnetic order, a distortion strains the crystal by up to 0.2% and shifts atoms by up to 0.01 Å, which is averaged out in the structure that is given."]}, "run_times": {"relaxation_and_ground_state": ["The learned potential PET-OMat, first guess at the structure, which DFT may not use (8 atoms): 13 s on 4 vCPUs (AMD EPYC).", "r²SCAN single point, 4 runs (8 atoms): from 8 s (98 k-points, spin-polarised) to 22 s (288 k-points, spin-polarised, light settings) on 4 vCPUs (AMD EPYC), summing to 64 s.", "r²SCAN single point, 9 runs (spin-polarised): from 21 s (16 atoms, 144 k-points, light settings) to 80 s (16 atoms, 512 k-points) on 16 vCPUs (Intel Xeon), summing to 6.8 min.", "r²SCAN relaxation, 2 runs (spin-polarised, 5 steps): 19 s (8 atoms, 288 k-points) and 73 s (16 atoms, 144 k-points) on 16 vCPUs (Intel Xeon).", "r²SCAN single point with band energies (16 atoms, 512 k-points, bands at 222 k-points, spin-polarised): 3.0 min on 16 vCPUs (Intel Xeon).", "Together these used 3.1 vCPU-hours."]}}